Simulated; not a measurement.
{"material": "amorphous Ga₀.₇Ti₀.₃O₁.₆₅ on InGaAs₂", "family": "amorphous insulators on silicon, germanium and other cubic channels", "design": {"channel": "InGaAs2", "host": "Ga", "guest": "Ti", "share": 0.3, "nitrogen": 0}, "what": "band alignment of amorphous Ga₀.₇Ti₀.₃O₁.₆₅ and InGaAs₂(001), as the mean of 10 stacks", "method": "A stack is periodic, with two abrupt interfaces on InGaAs₂(001), and has no native oxide, interlayer, hydrogen or fixed charge. Both of the channel's faces end in Ga and In. The insulator has just enough extra anions to take the electrons of the faces' cut bonds. The channel is an unstrained, ordered cell of eight atoms, and not a random alloy. The insulator was melted and quenched between the faces by the learned potential PET-MAD, with every mass set to 25 u, under restraints that keep the channel whole, its back bonds free of anions, the anions apart and the film unpolarised. Then r²SCAN relaxed it for up to about eight steps at one k-point, with the channel's inner planes held, and lined up the two sides by the potentials at their atoms. The insulator's edges are medians over 6 cells of the glass alone, which PET-MAD quenched and r²SCAN relaxed. They are from PBE0 with 1/ε∞ of exact exchange, in one snapshot of PET-MAD's zero-point and 300 K vibrations. The channel's edges are HSE06's at r²SCAN's lattice, with the valence edge raised as spin–orbit coupling raises r²SCAN's. The code is our DFT code, but for the channel's lattice and spin–orbit shift and the glass's ε∞, which are VASP's. The optical permittivity is from r²SCAN in VASP.", "check_against_measurements": {"summary": "This method failed its check, against internal photoemission from one group on 12 channels and photoemission from seven groups on silicon. Between channels, a change in the insulator's conduction edge over the channel's valence edge was 0.68 eV off (root mean square), where 0.5 was allowed and predicting no change gives 0.70. A change of insulator was 0.69 eV off for electrons, against 0.64, and 0.87 for holes, against 0.92. Without silica, both were about twice as far off as predicting no change. Against internal photoemission, the conduction edges of insulators other than silica lay 0.5 eV too low on silicon, on average, and 0.5 eV too high on germanium. Barriers for holes were 0.7 eV too high on average, and Al₂O₃'s and HfO₂'s on silicon 0.9 to 2.3 eV too high. Nine of the alloy channels weren't compared, SiGe among them. The channel's gap, which the barrier for electrons subtracts, is unchecked, as are the density, the permittivity and the bonds.", "properties": {}}, "caveats": ["The potential feels no long-range field, and it sets where the ions near the interface end up, and so the interface's dipole. Melting eight pairs again in r²SCAN moved their mean barriers by up to 0.7 eV, and the standard errors leave that out.", "A stack has a gap if r²SCAN gives it over 0.3 eV at its one k-point. The others are averaged in, and the mean is unsound if they are the majority.", "By our own rule, a cell is partly crystallised if its cations' strongest Bragg peak is over half a perfect crystal's. Glassy ones have 0.15 to 0.4 of it, and some lie between.", "The hybrid's gaps of these glasses can miss those of real films by about 2 eV either way. Silica's is 9.9 eV against a measured 8.9 (Afanas'ev and Stesmans, 2000)."], "percent_of_stacks_with_a_gap": 100.0, "channel_gap_ev": 0.52, "values": {"electron_barrier_ev": 1.625, "hole_barrier_ev": 3.078, "insulator_gap_ev": 5.224, "density_g_cm3": 4.317, "optical_permittivity": 3.647}, "standard_errors_of_sampling": {"electron_barrier_ev": 0.096, "hole_barrier_ev": 0.089, "insulator_gap_ev": 0.116, "density_g_cm3": 0.049, "optical_permittivity": 0.052}, "standard_deviation_between_stacks_ev": 0.208, "with_the_glass_edges_from": {"r2scan": {"electron_barrier_ev": 0.875, "hole_barrier_ev": 1.972}, "hse06": {"electron_barrier_ev": 1.29, "hole_barrier_ev": 2.709}, "dielectric_dependent_pbe0_at_rest": {"electron_barrier_ev": 1.718, "hole_barrier_ev": 3.286}}, "partly_crystallised_but_counted_with_the_rest": {"stacks": "0 of 10", "cells_of_the_glass": "0 of 6"}, "definitions": "The barrier for holes is the channel's valence edge less the insulator's, and that for electrons is the insulator's conduction edge less the channel's. By our own rule, the glass's valence edge passes over one filled level for every 20 anions, which in oxides usually puts it 0.2 to 0.7 eV under the highest, and with nitrogen can put it further. Its conduction edge passes over up to as many empty levels that are spread over fewer than ten atoms.", "run_times": ["r²SCAN and HSE06 on the channel's crystal in our DFT code (8 atoms): 279 s on 16 vCPUs (AMD EPYC).", "melt, quench and vibrations of the glass with PET-MAD, 6 runs (114 atoms): 1,312 to 3,942 s each on 4 vCPUs (AMD EPYC, Intel Xeon).", "r²SCAN relaxation of the glass in our DFT code, 6 runs (114 atoms): 257 to 960 s each on 16 vCPUs (AMD EPYC, Intel Xeon).", "levels of the glass in our DFT code, once with HSE06 and twice with dielectric-dependent PBE0, 6 runs (114 atoms): 387 to 901 s each on 16 vCPUs (AMD EPYC, Intel Xeon).", "melt and quench of the insulator on the channel with PET-MAD, 10 runs (259 atoms): 632 to 3,123 s each on 16 vCPUs (AMD EPYC, Intel Xeon).", "r²SCAN relaxation of the stack in our DFT code, 10 runs (259 atoms): 286 to 473 s each on 16 vCPUs (AMD EPYC, Intel Xeon)."]}